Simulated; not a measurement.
{"formula": "VAl3", "space_group": "I4/mmm", "property": "thermal expansion", "method": {"name": "the quasi-harmonic approximation to first order (Grüneisen's relation), by finite displacements in r²SCAN", "program": "The DFT code for the forces and stresses, with our own scripts for the phonons and their sums", "known_error": "In our test of r²SCAN on 24 metals, mostly elements, the mean coefficient near 300 K was typically 10% from the measured one, and nine in ten were within 27%, while along an axis r²SCAN and PBEsol differed by up to 7 × 10⁻⁶/K in seven metals, and by 17 in a layered one."}, "notes": ["The phonons are frozen waves at 2 special wavevectors, in supercells of up to 16 atoms, with the crystal pulled and pushed by up to 0.8%.", "The modes and the stiffness are kept as at 0 K, so above 300 K a real crystal's coefficient usually rises further than these do.", "The full quasi-harmonic approximation, which lets the crystal soften as it swells and here, as a simplification, takes each frequency as a straight line in the strain, is no surer than the first order.", "In our test, a finer set of wavevectors typically moved the Grüneisen parameter of a group of modes by under 0.1, but by up to 0.4, and its mean frequency by up to 6%.", "The listed modes are at the volume of 0 K, and their Grüneisen parameters are for pressure from all sides. A single mode's is less sure than a group's, above all at a low frequency.", "In a metal the axes are much less sure than their mean.", "Left out are defects, melting and other changes of phase, and any anharmonicity beyond the modes' shift with strain.", "In our test the first-order coefficient in plain r²SCAN was 14 to 32% too low for Li, Na, K, Mg and Al.", "A mean coefficient is over the directions, and at one temperature unless a range is named. The bulk moduli are Reuss's bound. Those at 0 and 300 K are the static lattice's at those temperatures' volumes, so they have only the softening that comes from swelling. The modes are grouped by frequency, and their Grüneisen parameters are weighted by heat capacity. Those, the thermal pressures and any compliances are at the volume of 0 K with zero-point motion, and the mean coefficient is the thermal pressure over three times the modulus there.", "Wavevectors q are in the reciprocal axes of the conventional cell."], "caution": "The crystal's structure or ground state is in some doubt; see the notes after the results.", "structure": {"cell": {"a": 3.744, "c": 8.24}, "sites": [["V", "2a", 0, 0, 0], ["Al", "2b", 0, 0, 0.5], ["Al", "4d", 0, 0.5, 0.25]], "relaxed_in": "r²SCAN", "starting_structure": "a calculated one from the Materials Project"}, "values": {"mean_linear_expansion_at_300_K_1e-6_per_K": 9.3, "expansion_by_axis_at_300_K_1e-6_per_K": {"a": 8.6, "b": 8.6, "c": 10.7}, "thermal_pressure_by_axis_at_300_K_MPa_per_K": {"a": 3.5, "b": 3.5, "c": 3.9}, "compliances_at_0_K_per_TPa": {"S11 + S12": 3.11, "S13": -0.57, "S33": 3.78}, "mean_linear_expansion_by_temperature_1e-6_per_K": {"100 K": 3.4, "200 K": 7.7, "300 K": 9.3, "400 K": 10.0, "500 K": 10.3, "700 K": 10.7, "1000 K": 10.9, "1300 K": 11.0}, "mean_linear_expansion_from_300_to_1000_K_1e-6_per_K": 10.5, "fully_quasi_harmonic_expansion_at_300_K_1e-6_per_K": 9.6, "electrons_part_of_expansion_1e-6_per_K": 0.1, "mean_gruneisen_parameter_at_300_K": 1.47, "mean_frequency_by_third_of_the_modes_cm-1": {"lowest": 206, "middle": 282, "highest": 367}, "gruneisen_parameter_by_third_of_the_modes": {"lowest": 1.4, "middle": 1.5, "highest": 1.5}, "part_of_mean_expansion_by_third_of_the_modes_1e-6_per_K": {"lowest": 3.1, "middle": 3.2, "highest": 2.9}, "thermal_pressure_at_300_K_MPa_per_K": 3.6, "zero_point_swelling_percent_of_volume": 0.67, "volume_at_300_K_Å3_per_atom": 14.61, "density_at_300_K_g_per_cm3": 3.75, "static_bulk_modulus_GPa": 132, "bulk_modulus_at_0_K_GPa": 129, "bulk_modulus_at_300_K_GPa": 127, "heat_capacity_at_constant_pressure_at_300_K_J_per_K_mol_atoms": 21.7, "specific_heat_at_300_K_J_per_g_K": 0.657, "electrons_part_of_heat_capacity_J_per_K_mol_atoms": 0.1, "calculated_wavevectors": [{"at": "q = (1/4, 1/4, 1/2)", "percent_of_zone": 50.0, "modes_as_cm-1_and_gruneisen_parameter": [[149, 1.1], [178, 1.32], [226, 1.52], [239, 1.61], [264, 1.66], [278, 1.42], [287, 1.53], [304, 1.39], [338, 1.38], [353, 1.68], [357, 1.61], [419, 1.48]]}, {"at": "q = (1/4, 1/4, 1)", "percent_of_zone": 50.0, "modes_as_cm-1_and_gruneisen_parameter": [[189, 1.36], [210, 1.31], [224, 1.42], [231, 1.41], [272, 1.6], [273, 1.58], [278, 1.6], [300, 1.32], [349, 1.54], [350, 1.67], [351, 1.5], [417, 1.46]]}]}, "ground_state": {"method": "r²SCAN", "program": "dft", "energy_above_hull_meV_per_atom": 0, "magnetic_order": "none"}, "notes_on_the_results": {"notes": ["The wavevectors were chosen by the learned potentials PET-OMAD and PET-MAD, which give 12.3 and 10.7 × 10⁻⁶/K for the mean coefficient, on structures that the potentials relaxed and DFT didn't. In our tests such a set typically missed a denser one's mean coefficient by 1%, and one time in ten by 4%, and an axis by three times as much.", "No mode at these wavevectors has a negative Grüneisen parameter.", "In DFT the crystal has no imaginary mode at the wavevectors that were calculated for these numbers, near the volume that zero-point motion gives it. The electrons are smeared by 0.25 eV, which can hide an instability that comes from states near the Fermi level. The crystal is stable throughout the zone in the learned potentials PET-OMAD, PET-MAD and PET-OMat, on structures that the potentials relaxed and DFT didn't.", "A separate calculation of its harmonic spectrum, by frozen waves, found no imaginary mode at its own wavevectors.", "The remaining notes are on the crystal's structure and ground state.", "The ground state's bands, in r²SCAN, touch or overlap only slightly, and that functional can close a real gap."]}, "run_times": {"this_property": ["The learned potential PET-OMAD, relaxation, and quasi-harmonic phonons in supercells (4-atom unit cell): 58 s on 4 vCPUs (AMD EPYC).", "The learned potential PET-MAD, relaxation, and quasi-harmonic phonons in supercells (4-atom unit cell): 1.7 min on 4 vCPUs (AMD EPYC).", "The learned potential PET-OMat, relaxation, and quasi-harmonic phonons in supercells (4-atom unit cell): 59 s on 4 vCPUs (AMD EPYC).", "r²SCAN single point, 10 runs (4 atoms, 3,087 k-points): 9 to 24 s each on 4 vCPUs, summing to 2.7 min.", "r²SCAN single point, 24 runs (16 atoms, 120 k-points): 8 to 18 s each on 16 vCPUs, summing to 4.3 min.", "Together these used 95 vCPU-minutes."]}}